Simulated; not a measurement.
{"property": "capture of carriers at a defect's level", "host": "SiGe, ordered as zinc blende (the real alloy is random)", "formula": "SiGe", "space_group": "F-43m", "defect": "B on a site of Ge next to a vacancy of Si", "symbol": "B_Ge–v_Si", "level": "(-1/-2)", "series": ["Capture at the levels of B_Ge–v_Si in SiGe, ordered as zinc blende (the real alloy is random)", "Capture at the (-1/-2) level of B_Ge in SiGe, ordered as zinc blende (the real alloy is random), alone and with a neighbouring defect", "Capture at the (-1/-2) level of v_Si in SiGe, ordered as zinc blende (the real alloy is random), alone and with a neighbouring defect"], "method": "Every value is calculated by DFT, and not measured, in our plane-wave PAW DFT code. Each is under its method's name: the screened hybrid HSE06; DD-r²SCAN, which is r²SCAN with a share of 1/ε∞ = 0.081 of unscreened exact exchange; the middle-range hybrid HISS; or plain r²SCAN, whose gap is too narrow. The cell has 216 sites, on r²SCAN's lattice, with a shifted 2×2×2 k-mesh and smooth cutoffs centred on 360 eV (HSE06 and HISS) and 390 eV (DD-r²SCAN and r²SCAN). The defect's runs and the band edges take large frozen cores for Ge. Each charge's start came from a search of many sites, shapes and spins in r²SCAN and HSE06, on an earlier build. HSE06 relaxed those starts. To find two states that a downhill path joins, one charge's structure is then given the other charge and relaxed. Each method relaxed both states at those spins, and followed each along the line through the minima, with closed shells kept unpolarised. Lower electronic states were searched for at both minima's structures, and not at the other points. The points take a looser SCF tolerance than the default, which moved a test's energy by under 0.2 meV. Where the carrier leaves its orbital on the defect, the difference of the two curves is extended as a straight line. Levels have Kumagai and Oba's correction (Phys. Rev. B 89, 195205), and count from that method's own band edges. Cross-sections follow Alkauskas, Yan and Van de Walle (Phys. Rev. B 90, 075202), on each method's anharmonic curves. All take HSE06's electron–phonon coupling with the bands within 26 meV of the edge, uncorrected for the cell's charge, and a point charge's Sommerfeld factor at HSE06's harmonic mean mass. That analysis is by our own code. There is no spin–orbit coupling, dispersion term, vibrational entropy or narrowing of the gap by vibrations.", "lab_check": {"result": "This kind missed most of the marks that were set before it was compared with measurements. Only its levels passed. The figures are HSE06's, mostly for Si, Ge and GaN, and no gate oxide or silicon nitride was checked.", "levels": "Passed in HSE06 and DD-r²SCAN, and missed in the other two. 55 of 57 were found, and missed by 0.13 eV on average (10% of the gap), and by up to 0.67. DD-r²SCAN's missed by 0.13, HISS's by 0.18 and r²SCAN's by 0.28. Differences within a host missed by 0.14 eV, which is 90% of their mean size, though those over 0.2 eV had the right sign in 93% of pairs. The only three in oxides (Ga₂O₃ and ZnO) were all about 0.4 eV too shallow (34 to 71% of their depth). HSE06's gaps of GaN and AlN are 8% too narrow, and the other hybrids' 5 to 16% too wide. Oxides' gaps may be further off.", "relaxation_energies": "Missed. 20 were too large by 0.17 eV on average (53% of the measured mean), as an offset and not a factor, and the other hybrids' were larger still. In GaN about 0.07 eV of that comes from how the measured ones are defined. Changes within a host were good to 28%, and those over 0.1 eV had the right sign in 96% of pairs. Ten phonon energies were 37% too low, largely as they leave out the ions beyond the cell.", "light": "Missed. All 16 energies were too low, by 0.45 eV on average (17%; DD-r²SCAN's missed by 12% and HISS's by 11%) and by up to 1.3 in ZnO, though changes over 0.2 eV within a host all had the right sign. Ten widths in GaN were within 11% on average, but their order was unreliable.", "cross_sections": "Missed badly. 30 of 44 got a value. The 16 that release under three times their relaxation energy were off by a median factor of 10, and by up to 10⁵. The other 14 were off by a median factor of about 6,000, and by up to 10¹⁰ or more, nearly all too low, as were all 7 at attractive centres.", "barriers": "Missed. The cross-sections' own had a value for only 11, which missed by 0.02 eV on average, or as much as their size. Of the 16 classical barriers on the curves, 8 were under 0.1 eV, and the rest were 0.12 to 2.3 eV. So a high barrier or a small cross-section here doesn't show that the real capture is slow."}, "known_error": "A random sample, of 69 levels of 25 defects, was repeated in HSE06 in a cell about twice as large, at one k-point. In gaps over 2 eV the levels moved by 0.3% of the gap on average, the relaxation energies by 1.5% of their mean and the barriers by 5% of theirs. In narrower gaps those were 1.3%, 7% and 27%, the last mostly in a few cases. Cross-sections typically moved under twofold, but at worst by over 10⁵ (in Ge). By the later, fuller set of those repeats, about one in nine distances between the minima, and one in seven Huang–Rhys factors, moved by 10% or more. Searching 26 crossings in all coordinates changed their barriers by about 20% of their mean, and lowered 5 by over 0.1 eV. In a small cell, VASP's HSE06 repeated 172 sums of the two relaxation energies to 0.3% of their mean in the wider gaps, and to 0.5% in the narrower. In one more it ended in another electronic state, and was 55% higher. A barrier that rests on an extended curve is rough. Searching 61 defects again, with three times the random moves, found a lower state at 7 of their 183 stable charges (4%).", "definitions": "Q is the mass-weighted distance along the straight line from the higher charge's minimum (x = 0) to the lower's (x = 1). A charge's relaxation energy is its energy at the other's structure above its own minimum. Its phonon energy is from the cell's curvature along Q about that minimum, and its Huang–Rhys factor counts the phonons in its relaxation. A barrier on the curves is the least classical energy at which the two states meet, with the carrier at its band's edge. Tunnelling or a crossing off the line can make a real activation energy far lower, and a repulsive centre's field adds to it. Marcus's is (released − λ)²/4λ, for the mean relaxation energy λ, where the two are within twofold. A capture is inverted if it releases more than the final charge's relaxation energy. Light's energies are vertical ones, between the level and that band's edge. They're given where they lie in the gap and both charges keep the carrier on the defect, and don't show that it glows. A width is at half height, for a Gaussian. It takes one vibration along the line for all those in the cell, and so is narrower than they would give wherever soft and stiff ones both take part. A cross-section is for direct capture by many phonons alone, into one final structure, and is the coefficient over √(3kT/m), with the density-of-states mass. It leaves out capture through excited or hydrogen-like states, other vibrations, Auger capture and light, so a real one can be far larger. The carrier is taken to be in its band, though many oxides trap holes by themselves. A host's atom between the sites, with an empty site beside it, has sometimes just swung aside by about 1 Å, with its bonds whole. A small v is a vacancy.", "notes_with_values_in_HSE06_unless_they_name_another_method": ["Some of these results are doubtful; see the notes after them."], "band_gap_eV": {"HSE06": 1.09, "DD-r²SCAN": 1.1, "HISS": 1.35, "r²SCAN": 0.77}, "level_above_valence_band_eV": {"HSE06": 0.86, "DD-r²SCAN": 0.86, "HISS": 1.16, "r²SCAN": 0.65}, "distance_between_the_minima_u½Å": {"HSE06": 2.74, "DD-r²SCAN": 2.63, "HISS": 2.71, "r²SCAN": 2.4}, "longest_move_of_an_atom_Å": {"HSE06": 0.15, "DD-r²SCAN": 0.14, "HISS": 0.15, "r²SCAN": 0.13}, "states": [{"charge": -1, "net_spin_μB": 2, "structure_in_HSE06": "One B lies 0.55 Å from a 4-fold site of Ge, with 3 Si at 2.04 Å. A 4-fold site of Si is empty, 2.96 Å from the B.", "relaxation_energy_eV": {"HSE06": 0.17, "DD-r²SCAN": 0.16, "HISS": 0.19, "r²SCAN": 0.13}, "phonon_energy_meV": {"HSE06": 14, "DD-r²SCAN": 14, "HISS": 15, "r²SCAN": 14}, "Huang_Rhys_factor": {"HSE06": 12.0, "DD-r²SCAN": 11.0, "HISS": 13.0, "r²SCAN": 9.2}}, {"charge": -2, "net_spin_μB": 1, "structure_in_HSE06": "One B lies 0.55 Å from a 4-fold site of Ge, with 3 Si at 2.04 Å. A 4-fold site of Si is empty, 2.95 Å from the B.", "relaxation_energy_eV": {"HSE06": 0.15, "DD-r²SCAN": 0.09, "HISS": 0.17, "r²SCAN": 0.05}, "phonon_energy_meV": {"HSE06": 13, "DD-r²SCAN": 14, "HISS": 14, "r²SCAN": 13}, "Huang_Rhys_factor": {"HSE06": 11.0, "DD-r²SCAN": 6.8, "HISS": 12.0, "r²SCAN": 3.8}}], "electron_capture": {"reaction": "B_Ge–v_Si(-1) + e⁻ → B_Ge–v_Si(-2)", "centre": "repulsive", "energy_released_eV": {"HSE06": 0.23, "DD-r²SCAN": 0.23, "HISS": 0.19, "r²SCAN": 0.12}, "barrier_rests_on_an_extended_curve_in": "HSE06, DD-r²SCAN and HISS", "barrier_on_the_curves_eV": {"HSE06": 0.01, "DD-r²SCAN": 0.01, "HISS": 0.0, "r²SCAN": "not found, as the level stops moving"}, "Marcus's_barrier_eV": {"HSE06": 0.01, "DD-r²SCAN": 0.02, "HISS": 0.0}, "emitted_light_eV": {"HSE06": 0.07, "DD-r²SCAN": 0.14, "r²SCAN": 0.07}, "its_width_at_0_K_eV": {"r²SCAN": 0.04}, "absorbed_light_that_frees_the_carrier_eV": {"HSE06": 0.4, "DD-r²SCAN": 0.39, "HISS": 0.38, "r²SCAN": 0.25}, "direct_multiphonon_cross_section_at_300_K_cm²": {"HSE06": 1.5e-16, "DD-r²SCAN": 1.3e-16, "HISS": 1.4e-16}, "its_range_among_the_hybrids_in_decades": 0.1, "in_HSE06": {"coupling_eV_per_u½Å": 0.0064, "coupling_taken_at": "B_Ge–v_Si(-2)", "Sommerfeld_factor_at_300_K": 0.045, "coefficient_at_300_K_cm³_per_s": 3.1e-09, "cross_section_cm²": {"150 K": 6e-17, "450 K": 2.1e-16}, "its_activation_energy_near_300_K_eV": 0.02}}, "hole_capture": {"reaction": "B_Ge–v_Si(-2) + h⁺ → B_Ge–v_Si(-1)", "centre": "attractive", "energy_released_eV": {"HSE06": 0.86, "DD-r²SCAN": 0.86, "HISS": 1.16, "r²SCAN": 0.65}, "barrier_rests_on_an_extended_curve_in": "HSE06, DD-r²SCAN, HISS and r²SCAN", "barrier_on_the_curves_eV": {"HSE06": 1.13, "DD-r²SCAN": 0.85, "HISS": "1.3 to 2.3, by where the extension begins", "r²SCAN": "0.6 to 1.1, by where the extension begins"}, "Marcus's_barrier_eV": {"HSE06": 0.77, "DD-r²SCAN": 1.07, "HISS": 1.35}, "emitted_light_eV": {"HSE06": 0.7, "DD-r²SCAN": 0.7, "HISS": 0.97, "r²SCAN": 0.52}, "its_width_at_0_K_eV": {"HSE06": 0.11, "DD-r²SCAN": 0.11, "HISS": 0.13, "r²SCAN": 0.1}, "absorbed_light_that_frees_the_carrier_eV": {"HSE06": 1.02, "DD-r²SCAN": 0.96, "HISS": 1.33, "r²SCAN": 0.7}, "doubts_on_the_cross_section": "In HSE06 the capture releases over three times its relaxation energy, where one vibration gives far too little, and other routes usually take over. An attractive centre often captures much faster through its hydrogen-like states.", "direct_multiphonon_cross_section_at_300_K_cm²": {"HSE06": "under 1e-24", "DD-r²SCAN": 5.2e-24}, "in_HSE06": {"coupling_eV_per_u½Å": 0.014, "coupling_taken_at": "B_Ge–v_Si(-1)", "Sommerfeld_factor_at_300_K": 11.0}}, "agreement_between_methods": {"the_level_lies": {"in the gap's upper half": "HSE06, DD-r²SCAN, HISS and r²SCAN"}, "the_lower_barrier_on_the_curves_is": {"the electron's": "HSE06 and DD-r²SCAN"}, "the_electron's_capture_is": {"inverted": "HSE06, DD-r²SCAN, HISS and r²SCAN"}, "the_hole's_capture_is": {"inverted": "HSE06, DD-r²SCAN, HISS and r²SCAN"}, "range_of_λ_among_the_hybrids_as_percent_of_its_mean": 34}, "atoms_in_HSE06": {"orbital_that_takes_the_carrier": "By Löwdin's projections at x = 0.5 and one k-point, which can make like atoms differ, it has 28% on Ge1 (mostly p) and 16% on Ge2 (mostly p), and 17% on the half of the atoms that is furthest from the defect.", "bonds_and_near_distances_that_change_most_Å_from_-1_to_-2": ["Ge3–Ge2 3.491 → 3.221", "Ge1–B1 4.225 → 4.083", "Ge3–Ge1 3.490 → 3.384", "Ge2–Si6 2.425 → 2.466", "Ge3–Si7 2.425 → 2.466", "Ge1–Si8 2.414 → 2.438", "Si4–Ge4 2.421 → 2.401", "Si5–Ge5 2.421 → 2.402", "Ge6–Si6 2.421 → 2.437"], "shortest_distances_between_a_vacancy's_neighbours_Å": ["Ge–Ge 3.49 → 3.22 (3.92 in the perfect crystal)", "Ge–Ge 3.49 → 3.38 (3.92 in the perfect crystal)", "Ge–Ge 3.49 → 3.38 (3.92 in the perfect crystal)", "Ge–B 4.22 → 4.08 (3.92 in the perfect crystal)", "Ge–B 4.23 → 4.15 (3.92 in the perfect crystal)", "Ge–B 4.23 → 4.15 (3.92 in the perfect crystal)"], "columns": "atom | place at x = 0, in Å from the defect's middle | move to x = 1, in Å | moments at x = 0 and 1, in μB", "nearest_atoms": ["B1 | -0.85 -0.85 -0.85 | 0.01 0.00 0.01 | 0.00 0.00", "Si1 | -1.80 0.68 -1.80 | 0.01 0.01 0.01 | 0.00 0.00", "Si2 | -1.80 -1.80 0.68 | 0.02 -0.01 0.01 | 0.00 0.00", "Si3 | 0.68 -1.80 -1.80 | 0.01 -0.01 0.02 | 0.00 0.00", "Ge1 | 2.11 -0.35 2.11 | -0.09 0.01 -0.10 | 0.31 0.02", "Ge2 | -0.35 2.11 2.11 | 0.06 0.02 -0.13 | 0.31 0.20", "Ge3 | 2.12 2.12 -0.35 | -0.13 0.02 0.06 | 0.31 0.20", "Si4 | 3.56 -1.85 0.87 | 0.00 -0.01 0.07 | 0.06 0.01", "Si5 | 0.87 -1.85 3.56 | 0.07 -0.01 0.00 | 0.06 0.01", "Si6 | -1.85 0.87 3.56 | 0.07 0.02 -0.06 | 0.06 0.07", "Si7 | 3.56 0.87 -1.85 | -0.06 0.02 0.07 | 0.06 0.07", "Si8 | 3.59 0.85 3.59 | -0.04 -0.07 -0.04 | 0.03 0.00", "Ge4 | 4.98 -3.28 2.23 | 0.02 -0.02 0.00 | 0.03 0.00", "Ge5 | 2.23 -3.28 4.98 | 0.00 -0.02 0.02 | 0.03 0.00", "Ge6 | -3.28 2.23 4.98 | 0.03 -0.01 -0.03 | 0.03 0.03"]}, "curves_in_HSE06": {"columns": "x | Q in u½Å | the cell's energy in eV above its own minimum, of B_Ge–v_Si(-1) | of B_Ge–v_Si(-2). Brackets mark a point that the curve leaves out, as one charge's electrons are changing their state there or before it, and a dash one that wasn't obtained.", "points": ["-3.90 | -10.69 | (2.347) | –", "-2.84 | -7.80 | 1.395 | –", "-1.86 | -5.10 | 0.600 | –", "-0.90 | -2.48 | 0.141 | (0.345)", "0.00 | 0.00 | 0.000 | 0.152", "0.25 | 0.69 | 0.011 | 0.088", "0.50 | 1.37 | 0.043 | 0.040", "0.75 | 2.06 | 0.096 | 0.010", "1.00 | 2.74 | 0.169 | 0.000", "1.93 | 5.30 | 0.613 | 0.151", "2.84 | 7.78 | (1.262) | 0.628", "3.68 | 10.08 | – | 1.446", "4.45 | 12.20 | – | 2.678"]}, "repeats": {"HSE06_in_64_sites_at_one_k_point": {"level_above_valence_band_eV": 0.57, "distance_u½Å": 2.82, "relaxation_energies_eV": [0.14, 0.22], "barriers_eV": {"electron": 0.08, "hole": "0.5 to 1.0, by where the extension begins"}, "sum_of_that_cell's_own_two_relaxation_energies_at_those_structures_eV": {"HSE06 in our DFT code": 0.357, "HSE06 in VASP 6.6.1, at 600 eV": 0.358}}}, "host_crystal": {"primitive_cell_Å": ["2.7734 -2.7734 0.0000", "-2.7734 0.0000 -2.7734", "2.7734 2.7734 0.0000"], "supercell_matrix": [[3, 6, 3], [3, 0, 3], [3, 0, -3]], "nearest_image_Å": 16.6, "means_over_directions_in_HSE06": {"optical_permittivity": 12.37, "static_permittivity": 12.4}, "masses_of_one_band_and_valley_in_HSE06": {"electron": {"density_of_states": 0.33, "harmonic_mean": 0.26}, "hole": {"density_of_states": 0.46, "harmonic_mean": 0.16}}}, "notes_on_the_results": {"notes_with_values_in_HSE06_unless_they_name_another_method": ["B_Ge–v_Si(-1) has parallel spins that are shared among several atoms, which a hybrid's single determinant may favour too much.", "In the search for starts B_Ge–v_Si(-1) had another spin within 0.1 eV, so its spin is undecided.", "In the search for starts this pair at -2 lay above its separated parts at every Fermi level, so there it isn't bound, and would last only while they can't move.", "In DD-r²SCAN the carrier changes its orbital on the defect between the minima. The curves keep to one orbital, so barriers beyond that change are less sure.", "In HISS and r²SCAN the range of the hole's barrier includes an extension from a point at which two orbitals seem to mix, which tends to be too high.", "In r²SCAN the level stops moving along the line before it reaches the conduction band. An excited state, which an extended curve may follow, or other motions could still take it there, so this doesn't show that electrons are captured slowly."]}, "run_times": ["HSE06 relaxation and search for lower electronic states in our DFT code, 3 runs (215 atoms): 37 to 40 s each on one H200.", "HSE06 in our DFT code: both charges' relaxations, the points of both curves, and the searches for lower electronic states, 2 runs (63 to 215 atoms): 71 to 414 s each on one H200.", "HSE06 relaxation of the perfect supercell, and band edges in the primitive cell, in our DFT code, 2 runs (64 to 216 atoms): 15 to 20 s each on one H200.", "HSE06 electron–phonon couplings with the band edges in our DFT code (215 atoms): 350 s on one H200.", "DD-r²SCAN in our DFT code: both charges' relaxations, the points of both curves, and the searches for lower electronic states (215 atoms): 652 s on one H200.", "DD-r²SCAN relaxation of the perfect supercell, and band edges in the primitive cell, in our DFT code (216 atoms): 28 s on one H200.", "HISS in our DFT code: both charges' relaxations, the points of both curves, and the searches for lower electronic states (215 atoms): 443 s on one H200.", "HISS relaxation of the perfect supercell, and band edges in the primitive cell, in our DFT code (216 atoms): 24 s on one H200.", "r²SCAN in our DFT code: both charges' relaxations, the points of both curves, and the searches for lower electronic states (215 atoms): 3,656 s on 32 vCPUs (AMD EPYC).", "r²SCAN relaxation of the perfect supercell, and band edges in the primitive cell, in our DFT code (216 atoms): 45 s on 32 vCPUs (AMD EPYC)."]}